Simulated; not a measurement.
{"reaction": "[WO(OH)₃(H₂O)₂] + H₄SiO₄ ⇌ [WO(H₃SiO₄)(OH)₂(H₂O)₂] + H₂O", "what": "Exchange of hydroxide, oxide or water for H₄SiO₄, to give W(V) with 1 × silicate, at a net charge of 0", "ligand": {"name": "silicate", "as_a_neutral_molecule": "H₄SiO₄", "SMILES_without_its_movable_protons,_and_with_its_donors_numbered": "[O-:1][Si]([O-:2])([O-:3])[O-:4]"}, "about": "An equilibrium in water at 25 °C and infinite dilution, of the sort that decides what wet etches, cleans and polishes dissolve and keep in solution. A complex here has one central atom, and is given in its lowest form found, with whatever number of bound waters that has. Ions and ligands are crossed to fill series, so many of these species would really precipitate, polymerise or react further, or form too slowly to be seen, and none of that is considered.", "series": ["Exchange of hydroxide, oxide or water for H₄SiO₄, to give M(V) with 1 × silicate, at a net charge of 0", "Exchange of hydroxide, oxide or water for L, with a charge of 0, to give W(V) with 1 × L, at a net charge of 0", "Exchange of hydroxide, oxide or water for H₄SiO₄, to give W(V) with n × silicate, at a net charge of 0", "Exchange of hydroxide, oxide or water for H₄SiO₄, to give W(V) with 1 × silicate, at a net charge of q"], "method": {"solvent": "There are two models of the water, both inside a continuum. The fuller one gives each solute 12 explicit outer waters, beyond any that are bound to its centre. The other has no outer waters. The continuum has no hydrogen bonds, and hydrates small or highly charged ions too weakly, so without outer waters a reaction that neutralises charge is often too favourable by many powers of ten.", "structures": "The learned potential OrbMol-v2, with a cheap continuum and corrections from DFT, searched the number of bound waters, the donors, the protons' places, the shape and the conformation. The lowest forms were then relaxed in B3LYP-D4 by PySCF, in C-PCM water with SMD's radii, with def2-SVP on H to F, def2-TZVP on heavier atoms (less the main groups' f functions), and diffuse functions on N, chalcogens and halogens. They were ranked by their free energy in ωB97M-V, the main method, less 8 kJ/mol for each bound water, which is our estimate of its gain from outer waters. The lowest was given outer waters, as were any close second and any likely form with one or two more bound waters, which may last only among outer ones. The lowest of those was then taken, by that method and the potential's vibrations, or by DFT's own where those were in doubt. It's used in every method. The model with no outer waters uses the form from which that cluster was begun, which needn't be its own lowest. Except under its clusters, a species is described below as it is with no outer waters.", "outer_waters": "The learned potential searched about 250 arrangements of the outer waters on that form, and B3LYP-D4 relaxed the whole of the likeliest cluster in which the solute keeps its protons and ligands. Its vibrations are from one-sided differences of DFT's forces, less the potential's estimate of their anharmonic error. A solute X has the chemical potential of X(H₂O)₁₂, less that of (H₂O)₁₂ at a twelfth of the liquid's concentration. One minimum so stands for the liquid's many arrangements. Bound waters may come off as it relaxes, which leaves more than 12 outer ones, and those further ones are subtracted at water's own chemical potential. The solute's conformation isn't searched again among the waters, so it may keep an inner hydrogen bond that they would really open. A free ligand, or an ion with only water's ligands, usually has the mean of two or three independent searches. Any CCSD(T) value with outer waters is ωB97M-V's, plus what CCSD(T) changes in the reaction without them, in which each proton is for this counted as H₃O⁺ less H₂O. There is none if a species has another form among the waters.", "free_energies": "All methods share the terms for nuclear motion: a rigid rotor with B3LYP-D4's unscaled harmonic vibrations, from differences of its forces, with Grimme's free-rotor entropy for modes under about 100 cm⁻¹. Small imaginary wavenumbers, which waters' nearly free turns often give, count as real. The terms include the spin's multiplicity and the symmetry number, which for a complex and its clusters is that of its donors on the nearest ideal polyhedron, halved if it's chiral and its ligand isn't. A linear complex has the whole molecule's, if that is larger. Other forms, conformers and orbital degeneracy aren't counted. Solutes are at 1 mol/L, and water is the pure liquid.", "stand_ins": "So it searched again, with a closed-shell element standing in for the centre, for the outer waters of [WO(OH)₃(H₂O)₂], and for the outer waters of [WO(H₃SiO₄)(OH)₂(H₂O)₂]. DFT relaxed both results with the real element, and the second was taken if it was clearly lower or a new form.", "energies": "Final energies are single points by PySCF, in the def2-TZVPD basis with density fitting, in SMD's continuum of water at 25 °C, with SMD18's radii for Br and I and at least 2 Å for each metal. Elements past Kr have def2's scalar-relativistic core potentials, and there is no other relativity, no spin–orbit coupling and no counterpoise correction. The second continuum is C-PCM, with 1.2 times the van der Waals radii (1.32 Å for H, and at least 2.4 Å for metals) and no surface tensions. The values in a vacuum are on the same structures. There most ions with two or more negative charges don't bind their last electrons, which only the basis holds in. Open shells are unrestricted. Several fillings of the centre's open shell were tried where its levels lie close.", "water": "With outer waters, a water molecule's chemical potential is the step from (H₂O)₁₂ to (H₂O)₁₃, by the means of about 16 searches of each. Without them, it's that of one molecule in the continuum, at 55.34 mol/L.", "properties": "Charges, spins and Wiberg's bond orders are of ωB97M-V's orbitals in SMD, in intrinsic atomic orbitals that are built on the free atoms' Hartree–Fock orbitals. The frontier levels are that calculation's too, where the lowest empty one is often a diffuse state, and the dipole is about the centre of mass.", "tests": "Of 464 species that were searched again with twice the starts, 13 came out over 14 kJ/mol lower with outer waters, which is 2.5 powers of ten in a constant, and 13 as much higher. The largest fall was 25 kJ/mol. Of 925 searches of outer waters on ions that had several, 1 ended over 25 kJ/mol above their middle one, or the lower of two. Such a stray is left out, but wouldn't be noticed in a complex with a ligand, which nearly always has only one. In 189 reactions with no outer waters, ωB97M-V/def2-QZVPPD was 2.9 kJ/mol from the main method on average (4.2% of their free energies' mean size). In 189 reactions with no outer waters, ωB97M-V by Psi4 was 0.9 kJ/mol from the main method on average (1.3% of their free energies' mean size).", "runs": "The runs below include those on rival forms, whose warnings needn't apply to the forms that are used."}, "results": [{"model": "with 12 outer waters", "equation": "[WO(OH)₃(H₂O)₂] + H₄SiO₄ ⇌ [WO(H₃SiO₄)(OH)₂(H₂O)₂] + H₂O", "known_error": "We found too few measured constants of this sort to check it. As a rough guide, this is the check of our binding constants. Against 553 binding constants that were measured, or follow from measured constants, ωB97M-V's values with 12 outer waters were 2.5 powers of ten off on average (50% of their mean size), with a mean error of +1.8.", "scatter": "Independent searches of one solute's outer waters scatter by about 6 kJ/mol, which here is a standard deviation of about 1.4 in the value.", "log₁₀ K of exchange": {"ωB97M-V": 1.3, "PBE0-D3(BJ)": 2.2, "r²SCAN-D4": 0.3}, "agreement": "The 3 methods agree in sign, and span 1.9, or 146% of ωB97M-V's value. They share the structures and the model of the water, whose errors aren't in that spread."}, {"model": "with no outer waters", "equation": "[WO(OH)₃(H₂O)₂] + H₄SiO₄ ⇌ [WO(H₃SiO₄)(OH)₂(H₂O)₂] + H₂O", "known_error": "We found too few measured constants of this sort to check it. As a rough guide, this is the check of our binding constants. Against 553 binding constants that were measured, or follow from measured constants, ωB97M-V's values with no outer waters were 9.3 powers of ten off on average (185% of their mean size), with a mean error of +9.3.", "log₁₀ K of exchange": {"ωB97M-V": 1.7, "PBE0-D3(BJ)": 2.1, "r²SCAN-D4": 1.7, "LC-ωPBE-D3(BJ)": 2.1}, "agreement": "The 4 methods agree in sign, and span 0.4, or 24% of ωB97M-V's value. They share the structures and the model of the water, whose errors aren't in that spread.", "in_another_continuum": {"ωB97M-V in C-PCM": 3.0}}], "free_energy's_parts_kJ_per_mol": {"ωB97M-V energy in a vacuum": -35.4, "ωB97M-V SMD solvation": -1.6, "B3LYP-D4 nuclear motion, with spin and symmetry": 27.6, "total with no outer waters": -9.5, "ωB97M-V change to the model with outer waters": 1.9, "total with 12 outer waters": -7.6}, "species": [{"species": "[WO(OH)₃(H₂O)₂]", "spin": "doublet", "spins_tried": ["doublet"], "ωB97M-V_⟨S²⟩": 0.754, "coordination_number": 6, "shape": "distorted octahedral", "opposite_each_other": ["H₂O and O", "H₂O and OH", "OH and OH"], "bonds_to_the_centre": [{"donor": "O", "B3LYP-D4_lengths_Å": [1.729], "ωB97M-V_bond_orders": [1.73]}, {"donor": "OH", "B3LYP-D4_lengths_Å": [1.953, 1.985, 1.991], "ωB97M-V_bond_orders": [0.77, 0.68, 0.67]}, {"donor": "H₂O", "B3LYP-D4_lengths_Å": [2.185, 2.422], "ωB97M-V_bond_orders": [0.32, 0.18]}], "ωB97M-V_charges_e": {"W": 1.91, "O": -0.72, "OH, on average": -0.5, "H₂O, on average": 0.16}, "ωB97M-V_spin_on_the_centre": 0.96, "most_positive_proton": {"on": "O", "ωB97M-V_charge_e": 0.447, "B3LYP-D4_bond_length_Å": 0.973}, "ωB97M-V_levels_eV": {"highest filled": -7.814, "lowest empty": 0.632}, "ωB97M-V_dipole_D": 13.62, "ωB97M-V_SMD_solvation_energy_kJ_per_mol": -193.9, "B3LYP-D4_zero_point_energy_kJ_per_mol": 240.3, "symmetry_number": 1, "searched": {"relaxations by the learned potential": 264, "constitutions ranked by DFT": 16, "forms that DFT began to relax": 6}, "other_forms": [{"form": "[WO(OH)₃(H₂O)]", "spin": "doublet", "shape": "trigonal bipyramidal", "donors": {"OH": 3, "O": 1, "H₂O": 1}, "free_energy_above_it_with_no_outer_waters_kJ_per_mol": {"ωB97M-V": -7.4, "PBE0-D3(BJ)": -13.0, "r²SCAN-D4": -7.8, "LC-ωPBE-D3(BJ)": -9.9}}], "forms_compared_with_outer_waters": {"about": "Each is from its own search, and as DFT left it. Their free energies are by ωB97M-V and the learned potential's vibrations, and are unsure by about 10 kJ/mol. ", "forms": [{"form": "[WO(OH)₃(H₂O)₂]", "spin": "doublet", "shape": "octahedral", "donors": {"O": 1, "OH": 3, "H₂O": 2}, "free_energy_kJ_per_mol": 0}, {"form": "[WO(OH)₃(H₂O)]", "spin": "doublet", "shape": "trigonal bipyramidal", "donors": {"OH": 3, "O": 1, "H₂O": 1}, "free_energy_kJ_per_mol": 18}]}, "its_clusters_with_outer_waters": [{"hydrogen_bonds_given_to_the_outer_waters": 7, "hydrogen_bonds_taken_from_them": 5, "ωB97M-V_charge_on_them_e": 0.14, "B3LYP-D4_bonds_to_the_centre_Å": {"O": [1.739], "OH": [1.958, 1.996, 2.005], "H₂O": [2.163, 2.355]}, "ωB97M-V_chemical_potential_less_that_with_no_outer_waters_kJ_per_mol": -19.6}, {"hydrogen_bonds_given_to_the_outer_waters": 7, "hydrogen_bonds_taken_from_them": 6, "ωB97M-V_charge_on_them_e": 0.01, "B3LYP-D4_bonds_to_the_centre_Å": {"O": [1.724], "OH": [1.959, 2.006, 2.019], "H₂O": [2.142, 2.411]}, "ωB97M-V_chemical_potential_less_that_with_no_outer_waters_kJ_per_mol": -17.7}]}, {"species": "H₄SiO₄", "spin": "singlet", "the_ligands'_movable_protons_are_on": {"O": 4}, "most_positive_proton": {"on": "O", "ωB97M-V_charge_e": 0.428, "B3LYP-D4_bond_length_Å": 0.969}, "ωB97M-V_most_negative_donor's_charge_e": -0.92, "ωB97M-V_levels_eV": {"highest filled": -11.719, "lowest empty": 0.585}, "ωB97M-V_dipole_D": 0.04, "ωB97M-V_SMD_solvation_energy_kJ_per_mol": -61.8, "B3LYP-D4_zero_point_energy_kJ_per_mol": 146.7, "symmetry_number": 2, "searched": {"relaxations by the learned potential": 176, "constitutions ranked by DFT": 1, "forms that DFT began to relax": 5}, "its_clusters_with_outer_waters": [{"hydrogen_bonds_given_to_the_outer_waters": 4, "hydrogen_bonds_taken_from_them": 5, "ωB97M-V_charge_on_them_e": 0.13, "ωB97M-V_chemical_potential_less_that_with_no_outer_waters_kJ_per_mol": 3.9}, {"hydrogen_bonds_given_to_the_outer_waters": 4, "hydrogen_bonds_taken_from_them": 5, "ωB97M-V_charge_on_them_e": 0.13, "ωB97M-V_chemical_potential_less_that_with_no_outer_waters_kJ_per_mol": 3.7}, {"hydrogen_bonds_given_to_the_outer_waters": 4, "hydrogen_bonds_taken_from_them": 5, "ωB97M-V_charge_on_them_e": 0.12, "ωB97M-V_chemical_potential_less_that_with_no_outer_waters_kJ_per_mol": 6.5}]}, {"species": "[WO(H₃SiO₄)(OH)₂(H₂O)₂]", "spin": "doublet", "spins_tried": ["doublet"], "ωB97M-V_⟨S²⟩": 0.754, "coordination_number": 6, "shape": "distorted octahedral", "opposite_each_other": ["H₂O and O", "H₂O and OH", "O of H₃SiO₄ and OH"], "bonds_to_the_centre": [{"donor": "O of H₃SiO₄", "B3LYP-D4_lengths_Å": [2.024], "ωB97M-V_bond_orders": [0.57]}, {"donor": "O", "B3LYP-D4_lengths_Å": [1.724], "ωB97M-V_bond_orders": [1.76]}, {"donor": "OH", "B3LYP-D4_lengths_Å": [1.953, 1.971], "ωB97M-V_bond_orders": [0.77, 0.72]}, {"donor": "H₂O", "B3LYP-D4_lengths_Å": [2.177, 2.406], "ωB97M-V_bond_orders": [0.34, 0.18]}], "ωB97M-V_charges_e": {"W": 1.9, "H₃SiO₄": -0.49, "OH, on average": -0.48, "H₂O, on average": 0.12, "O": -0.7}, "ωB97M-V_spin_on_the_centre": 0.95, "the_ligands'_movable_protons_are_on": {"O": 3}, "most_positive_proton": {"on": "O", "ωB97M-V_charge_e": 0.441, "B3LYP-D4_bond_length_Å": 0.972}, "ωB97M-V_levels_eV": {"highest filled": -7.723, "lowest empty": 0.515}, "ωB97M-V_dipole_D": 19.03, "ωB97M-V_SMD_solvation_energy_kJ_per_mol": -226.5, "B3LYP-D4_zero_point_energy_kJ_per_mol": 334.4, "symmetry_number": 0.5, "searched": {"relaxations by the learned potential": 220, "constitutions ranked by DFT": 25, "forms that DFT began to relax": 9}, "other_forms": [{"form": "[WO(H₃SiO₄)(OH)₂(H₂O)]", "spin": "doublet", "shape": "trigonal bipyramidal", "donors": {"O of H₃SiO₄": 1, "OH": 2, "H₂O": 1, "O": 1}, "the_ligands'_movable_protons_are_on": {"O": 3}, "free_energy_above_it_with_no_outer_waters_kJ_per_mol": {"ωB97M-V": -6.8, "PBE0-D3(BJ)": -12.7, "r²SCAN-D4": -6.7, "LC-ωPBE-D3(BJ)": -10.4}}], "B3LYP-D4_harmonic_wavenumbers_cm⁻¹": "36 100 115 122 134 141 162 181 191 200 214 219 225 240 259 264 270 293 312 315 325 355 374 386 400 418 481 525 567 601 630 745 776 780 795 815 842 862 885 899 928 941 1042 1595 1598 3305 3534 3751 3767 3770 3798 3802 3806 3809", "B3LYP-D4_atoms_Å": "W 0.000 0.000 0.000; O -0.715 0.604 1.794; Si -2.014 0.403 2.698; O -2.062 1.552 3.857; O -3.321 0.499 1.681; O -1.934 -1.120 3.332; O 0.499 -1.324 -1.373; O 1.724 -0.310 0.863; O -0.622 -2.072 1.054; O -2.083 -0.194 -0.602; O 0.224 1.512 -0.798; H -4.208 0.242 1.978; H -2.695 -1.510 3.789; H -2.777 1.549 4.512; H -1.092 -2.712 0.497; H -0.209 -1.618 -1.968; H -1.120 -2.019 1.898; H 2.359 -0.821 0.334; H -2.753 0.001 0.105; H -2.363 -1.000 -1.068", "forms_compared_with_outer_waters": {"about": "Each is from its own search, and as DFT left it. Their free energies are by ωB97M-V and the learned potential's vibrations, and are unsure by about 10 kJ/mol. ", "forms": [{"form": "[WO(H₃SiO₄)(OH)₂(H₂O)₂]", "spin": "doublet", "shape": "octahedral", "donors": {"O of H₃SiO₄": 1, "OH": 2, "H₂O": 2, "O": 1}, "the_ligands'_movable_protons_are_on": {"O": 3}, "free_energy_kJ_per_mol": 0}, {"form": "[WO(H₃SiO₄)(OH)₂(H₂O)]", "spin": "doublet", "shape": "square pyramidal", "donors": {"O of H₃SiO₄": 1, "OH": 2, "H₂O": 1, "O": 1}, "the_ligands'_movable_protons_are_on": {"O": 3}, "free_energy_kJ_per_mol": 20}]}, "its_clusters_with_outer_waters": [{"hydrogen_bonds_given_to_the_outer_waters": 6, "hydrogen_bonds_taken_from_them": 5, "ωB97M-V_charge_on_them_e": 0.22, "B3LYP-D4_bonds_to_the_centre_Å": {"O of H₃SiO₄": [2.006], "O": [1.73], "OH": [1.971, 1.978], "H₂O": [2.157, 2.363]}, "ωB97M-V_chemical_potential_less_that_with_no_outer_waters_kJ_per_mol": -21.0}], "the_first_cluster's_B3LYP-D4_atoms_Å": "W 0.000 0.000 0.000; O -1.175 0.115 1.622; Si -2.664 -0.292 2.087; O -3.131 0.520 3.419; O -3.638 0.001 0.789; O -2.755 -1.908 2.383; O 0.891 -0.830 -1.559; O 1.431 -0.749 1.129; O -0.869 -2.192 0.155; O -1.840 0.191 -1.109; O 0.477 1.657 -0.145; H -4.532 -0.439 0.695; H -2.168 -2.298 3.100; H -3.060 1.512 3.347; H -1.098 -2.720 -0.651; H 0.579 -0.521 -2.446; H -1.541 -2.384 0.836; H 2.169 -1.157 0.647; H -2.644 0.096 -0.515; H -1.996 -0.386 -1.921; O -5.968 -1.260 0.572; H -5.674 -2.152 0.888; H -6.231 -1.389 -0.353; O 1.111 -1.444 3.714; H 1.941 -1.852 4.002; H 1.252 -1.208 2.759; O -2.312 2.870 -1.807; H -3.213 2.968 -2.151; H -2.216 1.915 -1.598; O -4.858 -3.504 1.659; H -4.055 -2.996 1.927; H -4.543 -4.157 1.016; O 1.472 -3.377 -2.134; H 1.349 -2.417 -1.892; H 1.959 -3.369 -2.972; O -1.203 -3.589 -2.150; H -1.562 -4.489 -2.162; H -0.219 -3.667 -2.270; O 0.063 0.037 -4.040; H -0.089 1.006 -3.940; H -0.820 -0.376 -3.952; O -1.127 -2.870 4.214; H -0.942 -3.811 4.074; H -0.269 -2.402 4.030; O -0.265 2.767 -3.681; H -0.512 3.236 -4.492; H -1.026 2.897 -3.067; O -1.419 3.596 0.763; H -0.677 2.967 0.661; H -1.898 3.485 -0.086; O -2.853 3.165 3.048; H -2.356 3.312 2.200; H -3.703 3.613 2.923; O -2.228 -1.328 -3.210; H -1.942 -2.233 -2.923; H -3.140 -1.411 -3.528"}], "run_times": ["a search by a learned potential (OrbMol-v2, with a cheap continuum), with single points by B3LYP-D4 in C-PCM water in PySCF, 3 runs (3 to 14 atoms): 18 to 159 s each on 8 vCPUs (AMD EPYC, Intel Xeon).", "relaxation of the likeliest forms by B3LYP-D4 in C-PCM water, in PySCF (14 atoms): 306 s on 8 vCPUs (AMD EPYC).", "a search by a learned potential (OrbMol-v2, with a cheap continuum), with single points and forces by B3LYP-D4 in C-PCM water in PySCF (17 atoms): 169 s on 8 vCPUs (Intel Xeon).", "relaxation of the likeliest forms by B3LYP-D4 in C-PCM water, in PySCF, 2 runs (3 to 9 atoms): 17 to 154 s each on 4 vCPUs (AMD EPYC).", "vibrations by B3LYP-D4 in C-PCM water, in PySCF, 3 runs (3 to 11 atoms): 5 to 345 s each on 4 vCPUs (AMD EPYC).", "def2-TZVPD single points in PySCF, in four functionals in SMD water, and in ωB97M-V also in C-PCM and a vacuum, 13 runs (3 to 20 atoms): 11 to 1,645 s each on 4 vCPUs (AMD EPYC, Intel Xeon).", "vibrations by B3LYP-D4 in C-PCM water, in PySCF, 3 runs (14 to 20 atoms): 214 to 781 s each on 16 vCPUs (AMD EPYC).", "a search of outer waters by a learned potential (OrbMol-v2, with a cheap continuum), 9 runs (45 to 56 atoms): 568 to 944 s each on 32 vCPUs (AMD EPYC, Intel Xeon).", "relaxation with outer waters by B3LYP-D4 in C-PCM water, in PySCF, 11 runs (45 to 50 atoms): 342 to 2,383 s each on 16 vCPUs (AMD EPYC).", "a search of outer waters by a learned potential (OrbMol-v2, with a cheap continuum), with a closed-shell stand-in for the centre, 6 runs (47 to 56 atoms): 618 to 1,742 s each on 32 vCPUs (AMD EPYC, Intel Xeon).", "def2-TZVPD single points in PySCF, in three functionals in SMD water, 7 runs (45 to 50 atoms): 561 to 1,819 s each on 16 vCPUs (AMD EPYC, Intel Xeon).", "vibrations with outer waters by B3LYP-D4 in C-PCM water, in PySCF, 13 runs (45 to 56 atoms): 1,294 to 3,224 s each on 32 vCPUs (AMD EPYC, Intel Xeon).", "a search by a learned potential (OrbMol-v2, with a cheap continuum), with single points and forces by B3LYP-D4 in C-PCM water in PySCF (20 atoms): 629 s on 16 vCPUs (AMD EPYC).", "relaxation of the likeliest forms by B3LYP-D4 in C-PCM water, in PySCF (20 atoms): 1,032 s on 16 vCPUs (AMD EPYC).", "relaxation with outer waters by B3LYP-D4 in C-PCM water, in PySCF, 4 runs (53 to 56 atoms): 1,389 to 3,017 s each on 32 vCPUs (AMD EPYC, Intel Xeon).", "def2-TZVPD single points in PySCF, in three functionals in SMD water, 2 runs (53 to 56 atoms): 790 to 1,435 s each on 32 vCPUs (AMD EPYC)."]}